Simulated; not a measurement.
{"formula": "Ca2CuAuSb2", "space_group": "Pm", "property": "Mössbauer parameters", "of": {"nucleus": "197Au"}, "method": {"name": "r²SCAN", "program": "dft", "known_error": "Those of linear gold(I) were 11 to 38% too small, and those of square-planar gold(III) up to 1.9 mm/s off, most of all where the measured one is near zero."}, "notes": ["Spin–orbit coupling is left out, which can move the gradients at and beside Au and Sb. In our tests it moved some heavy elements' by next to nothing, and Bi's in Bi₂Se₃ by over half.", "The line was fitted to shifts from −1.47 to +2.45 mm/s, so one outside that range may be further off."], "caution": "The crystal's structure or ground state is in some doubt; see the notes after the results.", "values": {"sites": {"Au1": {"isomer_shift_mm_per_s": null, "quadrupole_splitting_mm_per_s": 0.76, "Vzz_1e21_V_per_m2": 6.99, "asymmetry": 0.38, "Vzz_axis": "along its bonds to Ca and Sb"}, "Au2": {"isomer_shift_mm_per_s": null, "quadrupole_splitting_mm_per_s": 0.24, "Vzz_1e21_V_per_m2": 2.11, "asymmetry": 0.67, "Vzz_axis": "along its bonds to Ca and Sb"}, "Au3": {"isomer_shift_mm_per_s": null, "quadrupole_splitting_mm_per_s": -0.18, "Vzz_1e21_V_per_m2": -1.62, "asymmetry": 0.49, "Vzz_axis": "at 63° to its shortest bond (to Ca)"}, "Au4": {"isomer_shift_mm_per_s": null, "quadrupole_splitting_mm_per_s": 0.61, "Vzz_1e21_V_per_m2": 5.58, "asymmetry": 0.4, "Vzz_axis": "along its bonds to Ca and Sb"}}}, "structure": {"cell": {"a": 8.144, "b": 4.694, "c": 15.562, "beta": 99.89}, "sites": [["Ca", "1a", 0, 0, 0], ["Ca", "1a", 0.245, 0, 0.7521], ["Ca", "1a", 0.4927, 0, 0.5029], ["Ca", "1a", 0.7458, 0, 0.2437], ["Ca", "1b", 0.0008, 0.5, 0.5027], ["Ca", "1b", 0.2443, 0.5, 0.2445], ["Ca", "1b", 0.4981, 0.5, 0.0019], ["Ca", "1b", 0.7536, 0.5, 0.7529], ["Cu", "1a", 0.1826, 0, 0.5651], ["Cu", "1a", 0.6865, 0, 0.0574], ["Cu", "1a", 0.9353, 0, 0.8144], ["Cu", "1b", 0.1828, 0.5, 0.058], ["Au", "1a", 0.4353, 0, 0.3135], ["Au", "1b", 0.4375, 0.5, 0.8137], ["Au", "1b", 0.6852, 0.5, 0.5638], ["Au", "1b", 0.9342, 0.5, 0.3133], ["Sb", "1a", 0.1228, 0, 0.3796], ["Sb", "1a", 0.3701, 0, 0.1185], ["Sb", "1a", 0.6335, 0, 0.8783], ["Sb", "1a", 0.8823, 0, 0.6305], ["Sb", "1b", 0.1163, 0.5, 0.8775], ["Sb", "1b", 0.3631, 0.5, 0.6241], ["Sb", "1b", 0.6218, 0.5, 0.3745], ["Sb", "1b", 0.8714, 0.5, 0.1186]], "relaxed_in": "r²SCAN", "starting_structure": "a calculated one from the Open Quantum Materials Database"}, "ground_state": {"method": "r²SCAN", "program": "dft", "energy_above_hull_meV_per_atom": 49, "magnetic_order": "none"}, "notes_on_the_results": {"notes": ["The parameters are for atoms at rest. Velocities are for the γ ray of 77.3 keV. The splitting has the sign of eQVzz, for the ground level's tabulated quadrupole moment Q of +547 mb (Stone, IAEA, INDC(NDS)-0833, 2021). A site's number counts its element's sites in the structure's order.", "At Au1 the isomer shift comes out as +2.97 mm/s.", "At Au2 the isomer shift comes out as +2.97 mm/s.", "At Au3 the isomer shift comes out as +2.97 mm/s.", "At Au4 the isomer shift comes out as +2.97 mm/s.", "By Löwdin's projections in the DFT code, Au1's d orbitals hold 9.66 electrons, and dxy + dx²−y² − (dxz + dyz)/2 − dz² is 0.00, with z along the axis of Vzz; Au2's d orbitals hold 9.67 electrons, and dxy + dx²−y² − (dxz + dyz)/2 − dz² is 0.00, with z along the axis of Vzz; Au4's d orbitals hold 9.66 electrons, and dxy + dx²−y² − (dxz + dyz)/2 − dz² is 0.00, with z along the axis of Vzz. These counts move charge from anions to cations, so they compare only between sites with like neighbours, and to about 0.03 electron. A positive imbalance makes Vzz more positive, but uneven p orbitals, which aren't counted, often outweigh it.", "The isomer shift is against a source in Pt, from the density at the nucleus by a straight line that is fitted to the measured shifts of 12 sites. It misses those by nearly a fifth of their range, so the shift isn't given as a value.", "The remaining notes are on the crystal's structure and ground state.", "The ground state's bands, in r²SCAN, touch or overlap only slightly, and that functional can close a real gap."]}, "run_times": {"this_property": ["r²SCAN single point with electric field gradients (24 atoms, 320 k-points): 99 s on 16 vCPUs (Intel Xeon).", "r²SCAN single point with electric field gradients on a coarser k-mesh as a check (24 atoms, 162 k-points): 92 s on 16 vCPUs (Intel Xeon).", "r²SCAN single point (24 atoms, 162 k-points): 1.7 min on 16 vCPUs (Intel Xeon).", "Together these used 78 vCPU-minutes."]}}